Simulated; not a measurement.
{"formula": "BaMgF4", "space_group": "Cmc2_1", "property": "refractive index and optical absorption", "method": {"name": "r²SCAN by independent particles, moved to HSE06's gap, without excitons, local fields, phonons or spin–orbit coupling", "program": "dft", "known_error": "In our tests on 54 crystals with direct gaps over 1.2 eV, it missed the refractive index measured below the gap by 3% on average, while Abbe numbers were about a quarter too high, and absorption near the edge was often only half the measured."}, "notes": ["The onsets rest on HSE06's gap, which is too narrow in such halides, and leave out excitons, which lower a real edge and so take back part of that error. In our tests on five, that gap lay from 1.5 eV under the measured edge of absorption to 0.3 above it.", "The remaining notes are on the crystal's structure and ground state.", "The gap of a halide in r²SCAN is typically 25 to 35% too narrow, by our tests."], "structure": {"cell": {"a": 4.126, "b": 14.478, "c": 5.817}, "sites": [["Ba", "4a", 0, 0.1479, 0], ["Mg", "4a", 0, 0.4141, 0.0365], ["F", "4a", 0, 0.079, 0.5452], ["F", "4a", 0, 0.3039, 0.2337], ["F", "4a", 0, 0.333, 0.7719], ["F", "4a", 0, 0.4754, 0.3462]], "relaxed_in": "r²SCAN", "starting_structure": "a measured one from the Crystallography Open Database"}, "values": {"refractive_index_at_long_wavelengths": 1.48, "electronic_permittivity": 2.19, "refractive_index_at_589_nm": 1.49, "refractive_index_at_589_nm_by_polarisation": {"along a": 1.49, "along b": 1.48, "along c": 1.49}, "birefringence_at_long_wavelengths": 0.016, "birefringence_at_589_nm": 0.016, "abbe_number": 100, "onset_of_direct_absorption_at_1_per_μm_eV": 9.36, "onset_above_band_gap_eV": 0.04, "onset_of_direct_absorption_at_10_per_μm_eV": 10.06, "direct_absorption_at_589_nm_per_μm": 0, "efficiency_of_an_ideal_solar_cell_0.5_μm_thick_by_direct_absorption_percent": 0.0}, "measured": ["Measured: refractive index 1.448 (single crystal, at 644.025 nm, least principal value, 295 K).", "Measured: refractive index 1.4674 (single crystal, greatest principal value).", "Measured: refractive index 1.4604 (at 1064 nm, along c).", "Measured: refractive index 1.4436 (single crystal, least principal value).", "Measured: refractive index 1.4724 (at 589 nm, greatest principal value).", "Measured: refractive index 1.4604 (single crystal, at 1064.2 nm, middle principal value, 298 K).", "Measured: refractive index 1.4678 (at 532 nm, along c)."], "ground_state": {"method": "r²SCAN", "program": "dft", "energy_above_hull_meV_per_atom": 4, "magnetic_order": "none"}, "notes_on_the_results": {"notes": ["Every transition is moved up by 1.30 eV, which makes the least direct gap 9.33 eV, as in HSE06. That is also its band gap, to within 0.02 eV.", "The transition across r²SCAN's least direct gap, at Γ, is allowed: its Kane energy 2|p|²/m is 3.7 eV, as a mean over polarisations (0.00 along a, 6.7 along b and 4.4 along c). That is summed over the 2 transitions within about 0.03 eV of the lowest. Another strong transition lies only 0.03 eV higher, and isn't counted.", "The polarisations' onsets lie close together: their spread, from where one reaches 1 per μm to where all do, is 0.02 eV.", "Up to 16 eV, the mean ε₂, smoothed, has peaks of 3.2 at 12.5 eV and 1.5 at 15.5 eV."]}, "run_times": {"this_property": ["HSE06 single point with band energies (12 atoms, 36 k-points, bands at 3 k-points): 62 s on 16 vCPUs (AMD EPYC).", "r²SCAN single point with independent-particle optics, 2 runs (12 atoms, 120 k-points): 12 s (1 k-point for the optics, 41 empty bands) and 2.3 min (56 empty bands) on 4 vCPUs (AMD EPYC).", "Together these used 27 vCPU-minutes."]}}